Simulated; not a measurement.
{"formula": "WCrAl2", "space_group": "P4mm", "property": "Bader charges", "method": {"name": "r²SCAN, with Bader's analysis of the density", "program": "our DFT code", "known_error": "In our tests on over 100 crystals, our DFT code's and VASP's mean charges of an element differed by 0.01 e in the median, and by about 0.3 e at most, in perchlorates, where our DFT code's match a calculation with all the electrons."}, "notes": ["Sites are numbered by element in the order of the structure's list, and are given only where an element's atoms differ by 0.05 e or more.", "A Bader charge is not an oxidation state: in a salt it's usually smaller, and in an alloy it also counts how the atoms share the space.", "Our own script averages the atoms' charges, and gives any maximum of the density on a bond between two like atoms of a non-metal or metalloid to those atoms.", "Electrons between the atoms, as in an electride, count as an atom's unless the density has a maximum there.", "The values leave out spin–orbit coupling.", "The remaining notes are on the crystal's structure and ground state.", "r²SCAN puts the magnetic metals Cr, Fe and Co too low in energy beside many of their compounds, so one that has been made can seem unstable, most of all where that element is among its competing phases."], "structure": {"cell": {"a": 3.11, "c": 5.838}, "sites": [["W", "1a", 0, 0, 0], ["Cr", "1b", 0.5, 0.5, 0.2225], ["Al", "1a", 0, 0, 0.4665], ["Al", "1b", 0.5, 0.5, 0.733]], "relaxed_in": "r²SCAN", "starting_structure": "a calculated one from the Alexandria database"}, "values": {"mean_charges_e": {"W": -1.48, "Cr": -0.19, "Al": 0.84}, "charges_of_unlike_sites_e": {"Al1": 0.73, "Al2": 0.94}, "mean_basin_volumes_Å3": {"W": 22.0, "Cr": 13.2, "Al": 10.6}}, "ground_state": {"method": "r²SCAN", "program": "our DFT code", "energy_above_hull_meV_per_atom": 132, "magnetic_order": "none"}, "run_times": {"this_property": ["Our DFT code, r²SCAN single point with Bader charges (4 atoms, 3,600 k-points): 36 s on 4 vCPUs (AMD EPYC)."]}}